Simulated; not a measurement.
{"formula": "Y2MgPt4Ga3", "space_group": "P-4m2", "property": "relaxed structure and formation energy", "method": {"name": "r²SCAN", "program": "our DFT code", "known_error": "On alloys and other crystals with few anions or none in our tests, it missed measured formation enthalpies by 0.05 eV per atom and volumes by 1.5% on average. Its competing phases and elements may have used any of our builds. Put on one zero, their energies agreed within 0.13 meV per atom in nine of ten, but about one magnetic run in fifty ended in another state."}, "notes": ["A learned potential took the relaxation's first steps, and DFT finished it. No distortion of lower symmetry was looked for, except any that an order of spins or orbitals brings, so the crystal may be unstable against one.", "The values with spin–orbit coupling rest on a further run, with no atom moved. All the others leave it out. In our tests on six compounds, our DFT code and VASP differed by 0.01 eV per atom on average in the coupling's effect on the formation energy.", "The hull is built from a list of measured and predicted phases of these elements, in the same method. Most of those were relaxed by a learned potential and then loosely by DFT, which in a few left the potential's cell as it was.", "In our tests the cohesive energies of 22 transition metals missed by 0.4 eV per atom on average, and a compound carries its elements' errors in proportion.", "The states at the Fermi level are averaged over about 0.1 eV.", "A label such as Pt1 counts that element's sites, in the structure's order.", "The formation energy is relative to hcp Y (ferromagnetic in r²SCAN, unlike the real metal; the moments lower that metal by about 40 meV per Y atom), hcp Mg, fcc Pt and α-Ga.", "Our list of phases has no other structure of this formula, so none was compared."], "values": {"formation_energy_eV_per_atom": -1.032, "energy_above_hull_meV_per_atom": 47, "cohesive_energy_eV_per_atom": 5.15, "band_gap_eV": 0.0, "states_at_fermi_level_per_eV_per_atom": 0.4, "unenhanced_sommerfeld_coefficient_mJ_per_K2_per_mol_of_atoms": 0.93, "density_g_per_cm3": 10.67, "volume_Å3_per_atom": 18.54, "magnetic_order": "none", "formation_energy_with_spin_orbit_eV_per_atom": -1.016, "band_gap_with_spin_orbit_eV": 0.0, "states_at_fermi_level_with_spin_orbit_per_eV_per_atom": 0.39, "dimensions_of_bonding": 3, "is_polar": false, "nearest_neighbours_Å": {"Pt–Ga": 2.47, "Mg–Pt": 2.64, "Y–Pt": 3.11}, "neighbours": {"Y": "8 Pt (4 at 3.11 and 4 at 3.41 Å), 6 Ga (4 at 3.13 and 2 at 3.53 Å) and 2 Mg at 3.53 Å", "Mg": "4 Pt at 2.64 Å, 4 Ga at 2.87 Å and 4 Y at 3.53 Å", "Pt1 and Pt2": "4 Ga at 2.51 Å, 4 Pt at 2.87 Å and 4 Y at 3.41 Å [distorted cuboctahedron]", "Pt3": "3 Ga (1 at 2.47 and 2 at 2.64 Å), 2 Mg at 2.64 Å and 4 Y at 3.11 Å", "Ga1": "4 Pt at 2.64 Å, 4 Mg at 2.87 Å and 4 Y at 3.53 Å", "Ga2": "5 Pt (1 at 2.47 and 4 at 2.51 Å) and 4 Y at 3.13 Å"}, "lowest_mixture_of_other_formulas": [{"formula": "Y4Pt7Ga6", "space_group": "Im-3m", "share_of_atoms": 0.567, "formation_energy_eV_per_atom": -1.127, "structure_is_from": "our own calculations"}, {"formula": "YPtGa", "space_group": "Pnma", "share_of_atoms": 0.2, "formation_energy_eV_per_atom": -1.203, "structure_is_from": "the Materials Project"}, {"formula": "Mg2Pt2Ga", "space_group": "Immm", "share_of_atoms": 0.167, "formation_energy_eV_per_atom": -0.836, "structure_is_from": "Alexandria"}, {"formula": "MgPt", "space_group": "P4/mmm", "share_of_atoms": 0.067, "formation_energy_eV_per_atom": -0.912, "structure_is_by_analogy": true}], "energy_above_that_mixture_meV_per_atom": 47}, "structure": {"cell": {"a": 4.055, "c": 11.278}, "sites": [["Y", "2g", 0, 0.5, 0.2565], ["Mg", "1a", 0, 0, 0], ["Pt", "1c", 0.5, 0.5, 0.5], ["Pt", "1d", 0, 0, 0.5], ["Pt", "2g", 0, 0.5, 0.8499], ["Ga", "1b", 0.5, 0.5, 0], ["Ga", "2g", 0, 0.5, 0.6312]], "relaxed_in": "r²SCAN", "before_relaxation": {"source": "a calculated one from the Alexandria database", "space_group": "P-4m2", "cell": {"a": 4.062, "c": 11.486}, "sites": [["Y", "2g", 0, 0.5, 0.2588], ["Mg", "1a", 0, 0, 0], ["Pt", "1c", 0.5, 0.5, 0.5], ["Pt", "1d", 0, 0, 0.5], ["Pt", "2g", 0, 0.5, 0.849], ["Ga", "1b", 0.5, 0.5, 0], ["Ga", "2g", 0, 0.5, 0.6319]]}}, "notes_on_the_results": {"notes": ["No lower state came from starting with parallel or opposed spins."]}, "run_times": {"relaxation_and_ground_state": ["The learned potential PET-MAD, first guess at the structure, which DFT may not use (10 atoms): 14 s on 4 vCPUs (AMD EPYC).", "Our DFT code, r²SCAN single point, 8 runs (10 atoms): from 11 s (216 k-points, light settings) to 34 s (196 k-points, spin-polarised, light settings) on 4 vCPUs (AMD EPYC), summing to 2.8 min.", "Our DFT code, r²SCAN single point, 4 runs (20 atoms, spin-polarised, light settings): from 20 s (98 k-points) to 34 s (108 k-points) on 16 vCPUs (AMD EPYC), summing to 1.8 min.", "Our DFT code, r²SCAN relaxation (10 atoms, 196 k-points, 5 steps): 30 s on 4 vCPUs (AMD EPYC).", "Our DFT code, r²SCAN single point with band energies (10 atoms, 256 k-points, bands at 115 k-points): 12 s on 16 vCPUs (AMD EPYC).", "Our DFT code, r²SCAN single point with density of states (10 atoms, 147 k-points, 1,176-point k-mesh for the density of states): 33 s on 4 vCPUs (AMD EPYC).", "Our DFT code, r²SCAN+SOC single point with density of states (10 atoms, 147 k-points, 1,176-point k-mesh for the density of states): 36 s on 16 vCPUs (AMD EPYC).", "Together these used 57 vCPU-minutes."]}}